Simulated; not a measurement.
{"formula": "SrIn2As2", "space_group": "P6_3/mmc", "property": "relaxed structure and ground state", "method": {"name": "PBE", "program": "dft", "in_general": "The crystal is relaxed with density functional theory in a plane-wave PAW code, using PBE, a GGA functional, with spin. DFT starts from a learned potential's guess (PET-MAD or PET-OMat) where that lies near the starting structure, and from the starting structure too where the guess goes far. A few collinear magnetic orders are tried wherever a moment survives, and the relaxation keeps the starting symmetry unless such an order lowers it. All this is at 0 K, for perfectly ordered crystals, without zero-point energy, spin–orbit coupling, a Hubbard U or long-range dispersion forces."}, "structure": {"cell": {"a": 4.301, "c": 18.32}, "sites": [["Sr", "2a", 0, 0, 0], ["In", "4f", "1/3", "2/3", 0.1727], ["As", "4f", "1/3", "2/3", 0.6082]], "relaxed_in": "PBE", "starting_structure": "a calculated one from the Materials Project", "before_relaxation": {"space_group": "P6_3/mmc", "cell": {"a": 4.259, "c": 18.205}, "sites": [["Sr", "2a", 0, 0, 0], ["In", "4f", "1/3", "2/3", 0.1731], ["As", "4f", "1/3", "2/3", 0.6088]]}}, "values": {"volume_Å3_per_atom": 29.35, "density_g_per_cm3": 5.29, "formation_energy_eV_per_atom": -0.622, "band_gap_eV": 0.0, "magnetic_order": "none"}, "notes_on_the_results": {"notes": ["Relaxed SrIn₂As₂: space group P6_3/mmc, 10 atoms in the primitive cell, 29.35 Å³ per atom, 5.29 g/cm³", "Neighbours: Sr has 6 As at 3.18 Å [SrAs₆ octahedron, angles 85 to 95°]. In has 3 As at 2.75 Å and 1 In at 2.83 Å [InAs₃, with angles of 103°]. As has 3 In at 2.75 Å and 3 Sr at 3.18 Å.", "Formation energy: −0.622 eV per atom, from fcc Sr (space group Fm-3m), tetragonal In (space group I4/mmm) and grey As (space group R-3m).", "Magnetism: no moments survive from a start with parallel spins.", "Band gap (PBE): none, or under 0.05 eV, as the valence and conduction bands touch or nearly do. They are at most 0.01 eV apart, and the search goes no further. The density of states at the Fermi level, averaged over about 0.1 eV, is under 0.02 per eV per atom."]}, "run_times": {"this_calculation": ["PBE single point, 2 runs (10 atoms): 8 s (162 k-points) and 13 s (54 k-points, spin-polarised) on 4 vCPUs (AMD EPYC).", "PBE relaxation (10 atoms, 98 k-points, 5 steps): 16 s on 4 vCPUs (AMD EPYC).", "PBE single point with band energies, 4 runs (10 atoms, 98 k-points): from 9 s (bands at 32 k-points) to 13 s (bands at 63 k-points) on 4 vCPUs (AMD EPYC), summing to 45 s.", "PBE single point with band energies (10 atoms, 98 k-points, bands at 247 k-points): 7 s on 16 vCPUs (AMD EPYC).", "Together these used 7.3 vCPU-minutes."]}}